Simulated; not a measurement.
{"formula": "Ca2ZnMoO6", "space_group": "P2_1/c", "property": "dielectric response", "method": {"name": "r²SCAN perturbation theory, at 0 K", "program": "dft"}, "notes": ["The indices and the reflectance, at normal incidence, hold well below the gap and above the vibrations, and the polarisability is by Clausius and Mossotti's relation. A single permittivity is a mean over directions, and the single index and the reflectance follow from the mean electronic permittivity. The principal indices are listed lowest first, and the birefringence is their spread.", "Tensors have x along a and y in the plane of a and b, and a Born tensor is that of the atom at its site's listed position, with a row for each direction of the field. An element's sites are numbered in the structure's order.", "The listed frequencies are harmonic, at Γ and transverse, with each degenerate set given once. Stability away from Γ wasn't calculated.", "The remaining notes are on the crystal's structure and ground state.", "The gap in r²SCAN is typically 20 to 30% too narrow, by our tests."], "structure": {"cell": {"a": 5.393, "b": 5.59, "c": 9.36, "beta": 124.9}, "sites": [["Ca", "4e", 0.2341, 0.0569, 0.7476], ["Zn", "2a", 0, 0, 0], ["Mo", "2d", 0.5, 0, 0.5], ["O", "4e", 0.1667, 0.1906, 0.4546], ["O", "4e", 0.2618, 0.716, 0.4483], ["O", "4e", 0.3533, 0.03, 0.2599]], "relaxed_in": "r²SCAN", "starting_structure": "a calculated one from the Alexandria database"}, "values": {"static_permittivity": 33.3, "electronic_permittivity": 5.03, "ionic_permittivity": 28.3, "refractive_index": 2.24, "principal_refractive_indices": [2.219, 2.255, 2.257], "birefringence": 0.038, "reflectance_below_the_gap": 0.147, "electronic_polarisability_Å3_per_formula_unit": 15.8, "static_permittivity_tensor": [[31.9, 0, 0.1], [0, 33.7, 0], [0.1, 0, 34.3]], "electronic_permittivity_tensor": [[5.0, 0, 0.08], [0, 5.09, 0], [0.08, 0, 5.01]], "born_charges_e": [{"site": "Ca", "mean": 2.46, "tensor": [[2.51, 0.13, 0.17], [0.2, 2.47, 0.12], [-0.09, 0.29, 2.41]]}, {"site": "Zn", "mean": 3.08, "tensor": [[2.99, 0.34, -0.47], [-0.35, 3.17, 0], [0.48, 0.13, 3.07]]}, {"site": "Mo", "mean": 7.66, "tensor": [[7.64, 0.32, 0.24], [0.09, 7.71, -0.15], [0.01, -0.07, 7.64]]}, {"site": "O1", "mean": -2.59, "tensor": [[-3.35, 1.1, -0.3], [1.1, -2.59, 0.28], [-0.37, 0.17, -1.82]]}, {"site": "O2", "mean": -2.64, "tensor": [[-2.5, -1.17, -0.34], [-1.17, -3.56, -0.5], [-0.37, -0.46, -1.85]]}, {"site": "O3", "mean": -2.61, "tensor": [[-1.98, -0.01, 0.58], [0.14, -1.75, 0.24], [0.58, 0.28, -4.1]]}], "infrared_active_frequencies_cm-1": [94, 110, 124, 132, 135, 147, 152, 162, 164, 186, 196, 203, 213, 239, 242, 267, 289, 296, 307, 322, 342, 346, 348, 359, 416, 434, 450, 562, 565, 579, 586, 591, 619], "permittivity_that_each_adds": [0.02, 0.42, 2.35, 0.6, 0.01, 0.09, 4.27, 5.13, 2.94, 1.8, 0.12, 1.94, 0.21, 0.19, 1.45, 0.18, 0.08, 0.02, 0.24, 0.23, 1.19, 1.48, 0.0, 1.49, 0.15, 0.01, 0.02, 0.1, 0.56, 0.52, 0.0, 0.45, 0.0], "other_optical_frequencies_cm-1": [155, 169, 174, 188, 200, 214, 218, 255, 256, 264, 296, 319, 403, 417, 451, 464, 469, 476, 518, 528, 535, 698, 768, 788], "highest_polar_longitudinal_frequency_cm-1": 753}, "ground_state": {"method": "r²SCAN", "program": "dft", "energy_above_hull_meV_per_atom": 33, "magnetic_order": "none"}, "notes_on_the_results": {"notes": ["Of the 28.3 that the ions add to the mean permittivity, 5.13 comes from the vibration at 162 cm⁻¹ (kinetic energy 50% Zn, 29% O and 20% Ca), 4.27 from that at 152 cm⁻¹ (48% O, 25% Zn and 24% Ca) and 2.94 from that at 164 cm⁻¹ (56% Zn, 20% O, 12% Ca and 12% Mo). The lowest vibration that adds 0.1 or more is at 110 cm⁻¹ (42% Mo, 38% Zn and 11% O), and adds 0.42. The polar vibrations' mean frequency, weighted by what each adds and taken over inverse squares, is 177 cm⁻¹.", "The lowest optical vibration's kinetic energy is 42% Mo, 22% Ca, 20% O and 15% Zn, and the highest one's 100% O.", "The structure's symmetry forbids piezoelectricity."], "on_the_method": {"known_error": "In our tests against measurements, in r²SCAN, electronic permittivities over 5, in transition metals' compounds, were typically 16% too high (12 crystals), and static ones from 20 to 40 were 16% off (20, mostly measured at room temperature)."}}, "run_times": {"this_property": ["r²SCAN DFPT Γ-point phonons, permittivity and Born charges with their ground state (20 atoms, 72 k-points, further k-points of its own for the field's response): 93 s on 16 vCPUs (Intel Xeon)."]}}